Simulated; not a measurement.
{"formula": "La2Ni3PtP4", "space_group": "P-4m2", "property": "relaxed structure and formation energy", "method": {"name": "r²SCAN", "program": "dft", "known_error": "On compounds other than oxides and halides in our tests, it missed measured formation enthalpies by 0.06 eV per atom and volumes by 1.6% on average. Its competing phases and elements may have used any of our builds. Put on one zero, their energies agreed within 0.13 meV per atom in nine of ten, but about one magnetic run in fifty ended in another state."}, "notes": ["A learned potential took the relaxation's first steps, and DFT finished it. No distortion of lower symmetry was looked for, except any that an order of spins or orbitals brings, so the crystal may be unstable against one.", "The values with spin–orbit coupling rest on a further run, with no atom moved. All the others leave it out.", "The hull is built from a list of measured and predicted phases of these elements, in the same method. Most of those were relaxed by a learned potential and then loosely by DFT, which in a few left the potential's cell as it was.", "In our tests the cohesive energies of 22 transition metals missed by 0.4 eV per atom on average, and a compound carries its elements' errors in proportion.", "The states at the Fermi level are averaged over about 0.1 eV.", "A label such as Ni1 counts that element's sites, in the structure's order.", "Our list of phases has no other structure of this formula, so none was compared."], "structure": {"cell": {"a": 4.153, "c": 9.317}, "sites": [["La", "2g", 0, 0.5, 0.2582], ["Ni", "1a", 0, 0, 0], ["Ni", "2g", 0, 0.5, 0.6075], ["Pt", "1b", 0.5, 0.5, 0], ["P", "1c", 0.5, 0.5, 0.5], ["P", "1d", 0, 0, 0.5], ["P", "2g", 0, 0.5, 0.8628]], "relaxed_in": "r²SCAN", "before_relaxation": {"source": "a calculated one from the Alexandria database", "space_group": "P-4m2", "cell": {"a": 4.16, "c": 9.362}, "sites": [["La", "2g", 0, 0.5, 0.2584], ["Ni", "1a", 0, 0, 0], ["Ni", "2g", 0, 0.5, 0.6093], ["Pt", "1b", 0.5, 0.5, 0], ["P", "1c", 0.5, 0.5, 0.5], ["P", "1d", 0, 0, 0.5], ["P", "2g", 0, 0.5, 0.8622]]}}, "values": {"formation_energy_eV_per_atom": -1.071, "energy_above_hull_meV_per_atom": 61, "cohesive_energy_eV_per_atom": 5.18, "band_gap_eV": 0.0, "states_at_fermi_level_per_eV_per_atom": 0.39, "unenhanced_sommerfeld_coefficient_mJ_per_K2_per_mol_of_atoms": 0.92, "density_g_per_cm3": 7.99, "volume_Å3_per_atom": 16.07, "magnetic_order": "none", "formation_energy_with_spin_orbit_eV_per_atom": -1.068, "band_gap_with_spin_orbit_eV": 0.0, "states_at_fermi_level_with_spin_orbit_per_eV_per_atom": 0.39, "dimensions_of_bonding": 3, "is_polar": false, "nearest_neighbours_Å": {"Ni–P": 2.31, "Pt–P": 2.44, "La–P": 3.06}, "neighbours": {"La": "8 P (4 at 3.06 and 4 at 3.15 Å), 7 Ni (2 at 3.18, 4 at 3.19 and 1 at 3.26 Å) and 2 Pt at 3.18 Å [1 more P at 3.68 Å]", "Ni1": "4 P at 2.44 Å, 4 Pt at 2.94 Å and 4 La at 3.18 Å [NiP₄ tetrahedron, angles 106 to 117°]", "Ni2": "5 P (4 at 2.31 and 1 at 2.38 Å) and 5 La (4 at 3.19 and 1 at 3.26 Å) [distorted NiP₅ square pyramid]", "Pt": "4 P at 2.44 Å, 4 Ni at 2.94 Å and 4 La at 3.18 Å [PtP₄ tetrahedron, angles 106 to 117°]", "P1 and P2": "4 Ni at 2.31 Å and 4 La at 3.06 Å", "P3": "3 Ni (1 at 2.38 and 2 at 2.44 Å), 2 Pt at 2.44 Å and 4 La at 3.15 Å"}, "shortest_distances_of_other_pairs_Å": {"Ni–Ni": 3.55}, "lowest_mixture_of_other_formulas": [{"formula": "LaNi5P3", "space_group": "Cmcm", "share_of_atoms": 0.54, "formation_energy_eV_per_atom": -0.864, "structure_is_from": "the Materials Project"}, {"formula": "LaPtP", "space_group": "P6_3/mmc", "share_of_atoms": 0.18, "formation_energy_eV_per_atom": -1.553, "structure_is_from": "the Materials Project"}, {"formula": "LaP", "space_group": "Fm-3m", "share_of_atoms": 0.16, "formation_energy_eV_per_atom": -1.823, "structure_is_from": "the Materials Project"}, {"formula": "PtP2", "space_group": "Pa-3", "share_of_atoms": 0.12, "formation_energy_eV_per_atom": -0.794, "structure_is_from": "the Materials Project"}], "energy_above_that_mixture_meV_per_atom": 61}, "notes_on_the_results": {"notes": ["Through its 8 P, La shares faces with 4 La and 5 Ni, edges with 4 La, 2 Ni and 2 Pt, and corners with 4 La, 8 Ni and 4 Pt. Through its 4 P, Ni1 shares edges with 4 La and 4 Pt, and corners with 8 La and 8 Ni (Ni–P–Ni 117 to 122°). Through its 5 P, Ni2 shares faces with 5 La, edges with 4 Ni, and corners with 4 La, 6 Ni (Ni–P–Ni 122 to 128°) and 2 Pt. Through its 4 P, Pt shares edges with 4 La and 4 Ni, and corners with 8 La, 4 Ni and 4 Pt (Pt–P–Pt 117°).", "The formation energy is relative to double hcp La, ferromagnetic fcc Ni, fcc Pt and black P (measured enthalpies usually start from red P or else from white P, which lies higher).", "No lower state came from starting with parallel or opposed spins."]}, "run_times": {"relaxation_and_ground_state": ["The learned potential PET-OMat, first guess at the structure, which DFT may not use (10 atoms): 8 s on 4 vCPUs (AMD EPYC).", "r²SCAN single point, 12 runs: from 11 s (10 atoms, 196 k-points, light settings) to 55 s (20 atoms, 98 k-points, spin-polarised, light settings) on 4 vCPUs (AMD EPYC), summing to 5.2 min.", "r²SCAN single point (20 atoms, 128 k-points, spin-polarised, light settings): 33 s on 16 vCPUs (AMD EPYC).", "r²SCAN relaxation (10 atoms, 256 k-points, 6 steps): 12 s on 16 vCPUs (AMD EPYC).", "r²SCAN single point with band energies (10 atoms, 294 k-points, bands at 144 k-points): 14 s on 16 vCPUs (AMD EPYC).", "r²SCAN single point with density of states (10 atoms, 128 k-points, 1,024-point k-mesh for the density of states): 27 s on 4 vCPUs (AMD EPYC).", "r²SCAN+SOC single point with density of states (10 atoms, 128 k-points, 1,024-point k-mesh for the density of states): 29 s on 16 vCPUs (AMD EPYC).", "Together these used 47 vCPU-minutes."]}}